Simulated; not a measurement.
{"formula": "LiEuGaF6", "space_group": "P-31c", "property": "magnetic ground state among collinear orders", "method": {"name": "r²SCAN", "program": "dft", "known_error": "On compounds whose moments are Eu's in our tests, it told rightly whether a magnet has a net moment or is an antiferromagnet in 40 of 65, gave a net moment to 25 of the 51 antiferromagnets, and gave moments to all 6 that have no magnetic order. Its competing phases and elements may have used any of our builds. Put on one zero, their energies agreed within 0.13 meV per atom in nine of ten, but about one magnetic run in fifty ended in another state."}, "notes": ["The moments are spins alone, and a site's is that within a sphere whose radius is about 0.4 of its atom's shortest bond.", "r²SCAN can make the volume of a compound of divalent Eu 5% too small.", "Going by its formulas, the lowest mixture of competing phases holds more trivalent Eu than the crystal does. r²SCAN binds that ion too weakly, and so puts the crystal too low against that mixture, by up to about 30 meV per atom.", "r²SCAN puts europium's filled 4f states too high, so the real gap may be much wider than r²SCAN's."], "caution": "Some of these results are doubtful; see the notes after them.", "values": {"magnetic_order": "ferromagnetic", "kind_of_order_is_decided_in_this_method": false, "net_moment_μB_per_formula_unit": 7.0, "magnetisation_T": 0.68, "site_moments_μB": {"Eu": 6.78}, "list_of_orders": [{"order": "parallel spins", "energy_meV_per_magnetic_atom": 0}, {"order": "spins opposed in none of the Eu–Eu pairs at 5.14 Å and half at 5.22 Å", "energy_meV_per_magnetic_atom": 0.1}, {"order": "spins opposed in 2/3 of the Eu–Eu pairs at 5.14 Å and half at 5.22 Å", "energy_meV_per_magnetic_atom": 0.2}, {"order": "spins opposed in none of the Eu–Eu pairs at 5.14 Å and all at 5.22 Å", "energy_meV_per_magnetic_atom": 0.2}]}, "structure": {"cell": {"a": 5.144, "c": 10.447}, "sites": [["Li", "2c", "1/3", "2/3", 0.25], ["Eu", "2b", 0, 0, 0], ["Ga", "2d", "2/3", "1/3", 0.25], ["F", "12i", 0.0175, 0.3796, 0.6466]], "relaxed_in": "r²SCAN", "starting_structure": "a guess, made by putting other elements into another crystal's structure, and relaxing or resizing it with learned potentials"}, "ground_state": {"method": "r²SCAN", "program": "dft", "energy_above_hull_meV_per_atom": 45}, "notes_on_the_results": {"notes": ["By their coarse meshes of k-points, the list's energies can be several meV off.", "The lowest orders that were compared lie within 1 meV per magnetic atom of each other, so in this method the crystal would order only below about 10 K, if at all, unless other pairs of spins couple more strongly.", "The magnetic order is undecided, since the lowest states are too close to rank with confidence. One of them has opposed spins and no net moment, and the values are for another.", "This is the lowest state found from seven collinear starts. The list's distances and energies, per Eu, are from rougher runs with fewer k-points, on the structure relaxed from parallel spins. With the full k-points, and relaxed only where that promised a gain, the best other state of short period (spins opposed in none of the pairs at 5.14 Å and all at 5.22 Å) lies 0.2 meV per Eu higher. An order that turns over less often, as with two layers up and two down, or unevenly, as with one spin in four, lies closer to parallel spins, at +0.1 meV per Eu with the full k-points, but isn't counted as the best other state. At least one more order whose period is longer than the shortest in its direction lies closer too, and isn't counted either. The gap depends on the order: in r²SCAN and on the same k-points, another state, with opposed spins and no net moment, has a gap that is 0.10 eV wider. The list leaves out further states, from +0.2 up."]}}